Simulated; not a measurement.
{"formula": "CoNi", "space_group": "P4/mmm", "property": "magnetic ground state among collinear orders", "method": {"name": "r²SCAN", "program": "dft", "known_error": "On metals of V to Ni other than oxides and halides in our tests, it told rightly whether a magnet has a net moment or is an antiferromagnet in 82 of 96, made strong magnets' net moments 14% too large on average, and gave moments to 13 of 22 that have no magnetic order."}, "notes": ["The moments are spins alone, and a site's is that within a sphere whose radius is about 0.4 of its atom's shortest bond.", "Moments that are too large can reverse the polarisation's sign, as they do in iron.", "r²SCAN puts the magnetic metals Cr, Fe and Co too low in energy beside many of their compounds, so one that has been made can seem unstable, most of all where that element is among its competing phases.", "In our tests r²SCAN made most magnetic metals' net moments too large, a few by over half. A weak moment can be several times too large, and even a large one may not be real."], "caution": "Some of these results are doubtful; see the notes after them.", "values": {"magnetic_order": "ferromagnetic", "kind_of_order_is_decided_in_this_method": true, "net_moment_μB_per_formula_unit": 2.58, "magnetisation_T": 1.41, "site_moments_μB": {"Co": 2.0, "Ni": 0.78}, "spin_polarisation_at_fermi_level_percent": -57, "list_of_orders": [{"order": "parallel spins", "energy_meV_per_magnetic_atom": 0}, {"order": "spins opposed in none of the Co–Co pairs at 2.43 Å and all at 3.60 Å (no moment on Ni)", "energy_meV_per_magnetic_atom": 123}, {"order": "spins opposed in half of the Co–Co pairs at 2.43 Å, half of the Ni–Ni pairs at 2.43 Å and none of the Co–Co pairs at 3.60 Å (0.5 μB on Ni)", "energy_meV_per_magnetic_atom": 169}, {"order": "spins opposed in all of the Co–Co pairs at 2.43 Å, none of the Ni–Ni pairs at 2.43 Å and all of the Co–Co pairs at 3.60 Å (0.5 μB on Ni)", "energy_meV_per_magnetic_atom": 214}]}, "measured": ["Measured on CoNi (alloy, Fm-3m): ordered moment 1.8 μB (for Co, neutron diffuse scattering).", "Measured on NiCo (Fm-3m): ordered moment 0.6 μB (for Ni, neutron diffraction).", "Measured on NiCo (Fm-3m): ordered moment 1.8 μB (for Co, neutron diffraction).", "Measured on CoNi (alloy, Fm-3m): ordered moment 0.65 μB (for Ni, neutron diffuse scattering).", "Measured on Co0.5Ni0.5 (alloy, fcc, Fm-3m): saturation moment per atom 1.173 μB (298 K).", "Measured on CoNi (alloy, Fm-3m): saturation moment per atom 1.235 μB (magnetic induction).", "Measured on Co0.5Ni0.5 (alloy, Fm-3m): saturation moment per atom 1.14 μB.", "Measured on NiCo (Fm-3m): saturation moment per atom 1.2 μB (extrapolated to 0 K and infinite field, magnetic induction)."], "structure": {"cell": {"a": 2.43, "c": 3.602}, "sites": [["Co", "1a", 0, 0, 0], ["Ni", "1d", 0.5, 0.5, 0.5]], "relaxed_in": "r²SCAN", "starting_structure": "a calculated one from the Alexandria database"}, "ground_state": {"method": "r²SCAN", "program": "dft", "energy_above_hull_meV_per_atom": 12}, "notes_on_the_results": {"notes": ["By their coarse meshes of k-points, the list's energies can be several meV off.", "The polarisation is averaged over about 0.1 eV, and is negative since it favours the minority spin.", "The crystal lies 12 meV per atom above another structure of this formula, one from our own calculations in space group Pmma.", "This is the lowest state found from 11 collinear starts. The list's distances and energies, per Co or Ni atom, are from rougher runs with fewer k-points, on the structure relaxed from parallel spins. With the two compared states relaxed and with the full k-points, the best other state lies 121 meV per Co or Ni atom higher. The list leaves out further states, from +194 up."]}}